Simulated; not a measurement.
{"formula": "GdY3Ni4", "space_group": "Pm", "property": "magnetic ground state among collinear orders", "method": {"name": "r²SCAN", "program": "dft", "known_error": "On compounds whose moments are Gd's in our tests, it told rightly whether a magnet has a net moment or is an antiferromagnet in 74 of 88, and gave a net moment to 14 of the 68 antiferromagnets. Its competing phases and elements may have used any of our builds. Put on one zero, their energies agreed within 0.13 meV per atom in nine of ten, but about one magnetic run in fifty ended in another state."}, "notes": ["The moments are spins alone, and a site's is that within a sphere whose radius is about 0.4 of its atom's shortest bond.", "A label such as Y3 counts that element's sites, in the structure's order.", "The polarisation is averaged over about 0.1 eV.", "In our tests r²SCAN made most magnetic metals' net moments too large, a few by over half. A weak moment can be several times too large, and even a large one may not be real."], "caution": "Some of these results are doubtful; see the notes after them.", "structure": {"cell": {"a": 5.481, "b": 4.101, "c": 7.167, "beta": 90.11}, "sites": [["Gd", "1a", 0, 0, 0], ["Y", "1a", 0.2362, 0, 0.4994], ["Y", "1b", 0.5, 0.5, 0.8594], ["Y", "1b", 0.7355, 0.5, 0.3611], ["Ni", "1a", 0.4868, 0, 0.1445], ["Ni", "1a", 0.7487, 0, 0.6442], ["Ni", "1b", 0.2498, 0.5, 0.2154], ["Ni", "1b", 0.9869, 0.5, 0.7146]], "relaxed_in": "r²SCAN", "starting_structure": "a calculated one from the Open Quantum Materials Database"}, "values": {"magnetic_order": "ferromagnetic", "kind_of_order_is_decided_in_this_method": false, "net_moment_μB_per_formula_unit": 7.47, "magnetisation_T": 0.54, "site_moments_μB": {"Gd": 7.11, "Y3": 0.04, "Ni1": -0.1, "Ni3": -0.06, "Ni4": -0.04}, "spin_polarisation_at_fermi_level_percent": 12, "list_of_orders": [{"order": "parallel spins", "energy_meV_per_magnetic_atom": 0}, {"order": "spins opposed in none of the Gd–Gd pairs at 4.10 Å, none at 5.48 Å and all at 7.17 Å", "energy_meV_per_magnetic_atom": 4.1}, {"order": "spins opposed in all of the Gd–Gd pairs at 4.10 Å, none at 5.48 Å and none at 7.17 Å", "energy_meV_per_magnetic_atom": 4.8}, {"order": "spins opposed in none of the Gd–Gd pairs at 4.10 Å, all at 5.48 Å and all at 7.17 Å", "energy_meV_per_magnetic_atom": 7.2}]}, "ground_state": {"method": "r²SCAN", "program": "dft", "energy_above_hull_meV_per_atom": 3}, "notes_on_the_results": {"notes": ["By their coarse meshes of k-points, the list's energies can be several meV off.", "The magnetic order is undecided, since the lowest states are too close to rank with confidence. One of them has opposed spins and no net moment, and the values are for another.", "This is the lowest state found from nine collinear starts. The list's distances and energies, per Gd, are from rougher runs with fewer k-points, on the structure relaxed from parallel spins. With the full k-points, and relaxed only where that promised a gain, the best other state lies 3.1 meV per Gd higher. The list leaves out further states, from +8.3 up."]}}